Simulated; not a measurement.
{"formula": "Ir2NbGa", "space_group": "I4/mmm", "property": "electric field gradients and quadrupole couplings", "method": {"name": "r²SCAN", "program": "dft", "known_error": "These runs use's own PAW data, which differ from the ground state's."}, "notes": ["The gradients are for atoms at rest. Vzz is the tensor's principal value of largest size. A coupling is the size of eQVzz/h, for the isotope's tabulated quadrupole moment Q (Stone, IAEA, INDC(NDS)-0833, 2021).", "Spin–orbit coupling is left out, which can move the gradients at and beside Ir. In our tests it moved some heavy elements' by next to nothing, and Bi's in Bi₂Se₃ by over half."], "caution": "Some of these results are doubtful; see the notes after them.", "values": {"sites": {"Ir": {"Vzz_1e21_V_per_m2": 0.51, "asymmetry": 0.0, "Vzz_axis": "along c", "isotope": "191Ir", "quadrupole_coupling_size_MHz": 10.1, "highest_NQR_line_MHz": 5.05}, "Nb": {"Vzz_1e21_V_per_m2": -3.71, "asymmetry": 0.0, "isotope": "93Nb", "quadrupole_coupling_size_MHz": 28.7, "highest_NQR_line_MHz": 4.78}, "Ga": {"Vzz_1e21_V_per_m2": 3.14, "asymmetry": 0.0, "isotope": "69Ga", "quadrupole_coupling_size_MHz": 13.0, "highest_NQR_line_MHz": 6.5}}}, "structure": {"cell": {"a": 4.018, "c": 7.442}, "sites": [["Ir", "4d", 0, 0.5, 0.25], ["Nb", "2a", 0, 0, 0], ["Ga", "2b", 0, 0, 0.5]], "relaxed_in": "r²SCAN", "starting_structure": "a calculated one from the Alexandria database"}, "ground_state": {"method": "r²SCAN", "program": "dft", "energy_above_hull_meV_per_atom": 21, "magnetic_order": "none"}, "notes_on_the_results": {"notes": ["By Löwdin's projections in the DFT code, Ir's d orbitals hold 7.99 electrons, and dxy + dx²−y² − (dxz + dyz)/2 − dz² is −0.11, with z along the axis of Vzz. These counts move charge from anions to cations, so they compare only between sites with like neighbours, and to about 0.03 electron. A positive imbalance makes Vzz more positive, but uneven p orbitals, which aren't counted, often outweigh it.", "The gradient at Ir is less sure than the known error says.", "At Nb and Ga, a coarser mesh of k-points may change the gradient by up to a quarter, or by 0.04 × 10²¹ V/m² where it is small."]}, "run_times": {"this_property": ["r²SCAN single point with electric field gradients (4 atoms, 18,000 k-points): 3.3 min on 4 vCPUs (Intel Xeon).", "r²SCAN single point with electric field gradients on a coarser k-mesh as a check (4 atoms, 6,400 k-points): 17 s on 4 vCPUs (Intel Xeon).", "r²SCAN single point (4 atoms, 3,456 k-points): 20 s on 4 vCPUs (AMD EPYC).", "Together these used 16 vCPU-minutes."]}}